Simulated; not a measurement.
{"formula": "Mg5Cu6Al", "space_group": "Immm", "property": "plasma frequency and Fermi velocity", "method": {"name": "r²SCAN", "program": "The DFT code and BoltzTraP2 26.3.1", "known_error": "In our tests on 28 metals, its plasma frequencies missed the measured ones by 13% in the median and were mostly too high, most of all in the magnets Fe and FeSn, at 1.7 and 2.6 times the measured."}, "notes": ["BoltzTraP2 interpolated the bands from 4063 irreducible k-points. The sums over the Fermi surface are at 300 K, without spin–orbit coupling. The plasma frequency is Drude's, unscreened. All electrons are taken to have one mean free path λ, which isn't calculated. Correlations that make electrons heavier are left out."], "structure": {"cell": {"a": 4.35, "b": 6.213, "c": 13.098}, "sites": [["Mg", "2a", 0, 0, 0], ["Mg", "4i", 0, 0, 0.3248], ["Mg", "4j", 0.5, 0, 0.1639], ["Cu", "4h", 0, 0.2229, 0.5], ["Cu", "8l", 0, 0.2653, 0.158], ["Al", "2d", 0.5, 0, 0.5]], "relaxed_in": "r²SCAN", "starting_structure": "a calculated one from the Alexandria database"}, "values": {"plasma_frequency_eV": 7.28, "rms_fermi_velocity_1e5_m_per_s": 11.0, "resistivity_times_mean_free_path_1e-16_ohm_m2": 10.5, "lowest_plasma_frequency_eV": 6.92, "highest_plasma_frequency_eV": 7.55, "resistivity_times_mean_free_path_along_best_axis_1e-16_ohm_m2": 9.68, "resistivity_times_mean_free_path_along_worst_axis_1e-16_ohm_m2": 11.5}, "ground_state": {"method": "r²SCAN", "program": "dft", "energy_above_hull_meV_per_atom": 62, "magnetic_order": "none"}, "notes_on_the_results": {"notes": ["The plasma frequency is 7.55 eV along a, 7.36 along b and 6.92 along c, with a root mean square of 7.28. On their own k-mesh, these sums have 0.25 states per eV and atom at the Fermi level.", "The resistivity times λ is 9.68 × 10⁻¹⁶ Ω m² along a, 10.4 along b and 11.5 along c, with a harmonic mean of 10.5."]}, "run_times": {"this_property": ["r²SCAN single point with band energies, 14 runs (12 atoms, 243 k-points): from 9 s (bands at 77 k-points) to 37 s (bands at 812 k-points) on 16 vCPUs, summing to 4.2 min.", "BoltzTraP2, band interpolation and Boltzmann transport, 4 runs (12 atoms, 9 bands): from 13 s (192 irreducible k-points) to 24 s (1,331 irreducible k-points) on 4 vCPUs (AMD EPYC), summing to 66 s.", "BoltzTraP2, band interpolation and Boltzmann transport (12 atoms, 9 bands, 4,063 irreducible k-points): 66 s on 32 vCPUs (Intel Xeon).", "Together these used 1.8 vCPU-hours."]}}